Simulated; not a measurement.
{"material": "amorphous SiO₂/largely crystalline HfO₂ with an oxide layer of 50% Ca and 50% Po", "family": "dipole layers between amorphous silica and largely crystalline hafnia", "design": {"dopant": "Ca", "codopant": "Po", "share": 50}, "added_cations_1e14_per_cm2": {"Ca": 3.63, "Po": 3.63}, "method": "Learned potentials made this structure. NEP89 quenched the two films, and PET-MAD relaxed them, and then, with every mass set to 25 u, melted the middle of the stack at 5000 K, held it at 3200 K for 4.5 ps, cooled it to 1400 K in 9 ps and then to 100 K, and relaxed it. r²SCAN at 500 eV (PAW, Γ point, dipole correction) then relaxed it for up to 12 steps, towards 0.12 eV/Å. Atoms tagged 0 stayed where the potentials put them, and those tagged 2 moved as one body. The undoped stacks' and crystalline oxides' values were calculated beforehand in the DFT code, with the same PAW files. A threshold shift is the vacuum step of a blank, which is the same stack with a layer of HfO₂, less this stack's.", "check_against_measurements": "This method missed its check: for six elements, differences between mean shifts were 0.32 V off, where 0.25 was allowed and predicting no change gives 0.44. That supports a large change's direction, and not its size. The other quantities are unchecked. No measured shift was compared for Ca. No measured shift was compared for Po.", "limits": "There is no silicon channel, gate metal or fixed charge, and the layer was put at the interface by hand. The potentials have no explicit long-range electrostatics. PET-MAD's energies favour large dipoles more than r²SCAN's do, so it probably exaggerates differences between layers. The slab's free faces can set its gap. The melt's height is fixed by an assumed volume for each oxide, which the added thickness mostly repeats.", "note": "This is one small glass. Its step scatters from glass to glass by 0.6 to 1.2 V, depending on the layer, so only the mean of many is a prediction. A state's shares are as the DFT code divides it among the atoms, and another division would give other shares.", "zero_of_the_shifts": "The blank only adds HfO₂ to HfO₂, which should shift nothing, yet its vacuum step lies 0.26 ± 0.05 V from that of the stack with no layer, for an unknown cause. So the zero of these shifts is unsure by about that much, and those from the blank were mostly more negative than the measured ones.", "threshold_shift_of_all_cells_V": {"mean": -0.968, "standard_error": 0.074, "cells": 127, "mean_from_the_stack_with_no_layer": -0.707}, "r2SCAN": {"vacuum_step_hafnia_less_silica_eV": 1.038, "slab_gap_eV": 2.122, "highest_filled_state_shares": {"Si": 0.0, "O": 0.95, "Hf": 0.05, "Ca": 0.0, "Po": 0.0}, "lowest_empty_state_shares": {"Si": 0.03, "O": 0.49, "Hf": 0.0, "Ca": 0.03, "Po": 0.45}, "threshold_shift_V": -2.279, "largest_force_left_eV_per_angstrom": 0.458, "dopants": {"Ca": {"effective_coordination_number": 4.59, "oxygen_bond_angstrom": 2.327, "share_of_its_oxygens_on_Si": 0.47, "share_of_its_oxygens_on_Hf": 0.47}, "Po": {"effective_coordination_number": 3.39, "oxygen_bond_angstrom": 2.071, "share_of_its_oxygens_on_Si": 0.5, "share_of_its_oxygens_on_Hf": 0.43}}, "Si_O_Si_bridges": 41, "oxygens_on_one_Si": 14, "O_O_bonds": 0}, "structure_from_the_learned_potentials": {"cell_angstrom": [10.5, 10.5, 29.0], "elements": "Si Si O O O O Si Si O Si Si Si O O Si O O O O O Si Si Si O Si Si O O Si Si O Si O O O O O Si Si O O O O O O O O O O O Si O Si O O O Si O O O Si O O O O O O O O Si Si O O O O O Hf Hf Hf O O O Hf O O O O O Hf O Hf O Hf O O O O Hf O O Hf O Hf Hf Hf O O Hf Hf O Hf O O O O O Hf O O O O O Hf Hf Hf O Hf O Hf O O O O O O Hf O O O O O Hf O Hf O Ca O O Po O Po O Po O O O Po O Ca Ca O Ca O O", "tags": "11101110100010000010101010011111000100001110011001001010010111100110010111211111121212222121212112221222111211222212111221212112221111222222112111111111111111111111", "positions_angstrom": [[1.972, 1.422, 11.103], [8.156, 1.041, 9.207], [1.811, 5.683, 9.579], [2.651, 1.291, 7.187], [3.671, 9.494, 13.691], [0.032, 8.857, 11.052], [3.911, 9.85, 12.16], [8.625, 1.405, 6.078], [7.183, 7.872, 12.991], [2.862, 2.906, 7.118], [1.826, 6.92, 8.47], [10.411, 3.842, 6.028], [6.433, 4.37, 11.111], [6.499, 3.457, 7.351], [7.624, 4.631, 7.395], [4.256, 3.054, 6.196], [7.015, 5.874, 6.571], [8.949, 10.359, 5.655], [5.438, 9.426, 11.665], [7.37, 8.236, 5.529], [10.056, 10.311, 11.522], [3.783, 0.12, 7.225], [2.671, 4.254, 9.967], [3.461, 9.398, 6.194], [6.308, 8.042, 11.657], [7.291, 8.768, 8.736], [8.755, 1.414, 7.721], [0.805, 4.312, 18.162], [9.964, 9.499, 14.268], [7.738, 3.953, 10.304], [9.241, 10.08, 12.915], [5.168, 5.129, 11.79], [2.096, 7.242, 5.324], [6.136, 8.044, 7.846], [7.091, 1.838, 5.592], [3.848, 4.763, 10.9], [9.135, 4.276, 6.941], [0.604, 6.722, 5.812], [6.324, 7.329, 6.382], [3.176, 3.6, 8.576], [1.916, 3.018, 10.744], [0.702, 0.933, 11.986], [7.573, 2.414, 9.827], [7.843, 4.937, 8.959], [9.776, 2.42, 5.446], [7.351, 8.076, 10.237], [1.531, 8.396, 9.025], [1.421, 3.504, 6.611], [3.222, 7.095, 7.647], [9.1, 4.25, 11.138], [3.409, 7.758, 6.169], [8.639, 8.682, 7.776], [5.974, 1.04, 16.432], [4.869, 7.239, 5.66], [2.983, 8.997, 11.077], [10.0, 7.893, 5.547], [8.78, 8.806, 6.128], [1.754, 0.508, 9.762], [7.026, 10.352, 8.983], [3.335, 7.883, 18.026], [9.455, 4.954, 12.633], [5.035, 4.66, 13.305], [0.592, 4.968, 13.001], [5.224, 0.85, 7.0], [3.758, 9.966, 8.686], [0.623, 8.339, 14.022], [5.377, 6.736, 11.479], [0.204, 5.249, 5.191], [0.657, 6.54, 7.429], [2.496, 9.577, 9.644], [5.748, 2.313, 6.479], [9.205, 0.474, 10.289], [0.844, 7.857, 18.189], [6.14, 2.605, 20.127], [7.854, 2.594, 23.804], [8.849, 2.635, 19.903], [7.402, 6.132, 18.311], [4.718, 4.389, 19.629], [4.726, 7.828, 19.606], [3.322, 4.297, 18.074], [3.392, 0.923, 11.812], [2.604, 6.098, 23.797], [9.986, 7.851, 19.645], [10.296, 2.597, 23.746], [0.652, 0.854, 18.152], [7.856, 6.092, 23.799], [2.597, 9.598, 23.801], [10.249, 7.849, 21.79], [9.0, 7.846, 23.376], [8.548, 7.936, 18.12], [6.413, 9.594, 22.276], [0.889, 2.584, 20.135], [9.001, 0.843, 23.378], [0.869, 6.079, 20.105], [7.527, 4.34, 21.987], [7.003, 2.307, 16.251], [8.849, 9.612, 19.928], [3.748, 0.845, 23.376], [5.0, 0.844, 21.792], [7.529, 0.841, 21.99], [2.124, 2.64, 18.453], [5.0, 7.843, 21.789], [3.748, 7.847, 23.373], [3.75, 4.346, 23.378], [9.922, 0.854, 19.715], [6.141, 9.659, 20.061], [7.52, 6.356, 16.09], [1.164, 6.099, 22.27], [7.398, 9.564, 18.452], [6.153, 6.128, 20.07], [6.414, 6.093, 22.275], [7.528, 7.845, 21.988], [5.0, 4.344, 21.793], [10.251, 0.845, 21.791], [0.878, 9.62, 20.138], [10.296, 6.098, 23.743], [2.105, 6.076, 18.331], [5.832, 1.06, 18.093], [3.604, 2.664, 19.974], [2.278, 7.849, 21.982], [2.279, 0.848, 21.985], [3.606, 9.554, 19.924], [6.413, 2.591, 22.276], [7.352, 2.72, 18.469], [1.161, 9.598, 22.271], [1.813, 2.352, 16.283], [4.608, 0.885, 19.737], [10.292, 9.598, 23.746], [1.164, 2.597, 22.273], [2.602, 2.598, 23.802], [8.576, 4.302, 17.995], [2.113, 6.069, 16.254], [6.078, 7.867, 18.097], [6.088, 4.396, 18.13], [5.038, 9.594, 23.744], [9.001, 4.342, 23.374], [5.044, 2.594, 23.75], [5.046, 6.098, 23.749], [7.849, 9.594, 23.809], [2.278, 4.347, 21.987], [3.596, 6.112, 19.815], [9.976, 4.367, 19.64], [10.25, 4.343, 21.788], [2.123, 9.586, 18.46], [4.609, 1.262, 15.61], [9.481, 7.147, 10.068], [8.844, 6.095, 19.785], [8.485, 4.438, 13.746], [2.54, 0.838, 15.095], [2.424, 9.805, 16.348], [1.129, 6.995, 12.555], [2.828, 6.517, 13.704], [3.243, 4.926, 14.966], [6.685, 10.055, 16.348], [9.479, 6.562, 12.167], [8.818, 8.804, 15.198], [6.946, 8.052, 15.137], [4.796, 5.946, 15.635], [3.306, 7.934, 15.584], [6.72, 4.408, 15.069], [8.464, 0.895, 18.112], [9.936, 1.744, 16.436], [3.181, 0.879, 18.299], [0.178, 0.239, 15.014]]}, "structure_after_r2SCAN": {"cell_angstrom": [10.5, 10.5, 29.0], "elements": "Si Si O O O O Si Si O Si Si Si O O Si O O O O O Si Si Si O Si Si O O Si Si O Si O O O O O Si Si O O O O O O O O O O O Si O Si O O O Si O O O Si O O O O O O O O Si Si O O O O O Hf Hf Hf O O O Hf O O O O O Hf O Hf O Hf O O O O Hf O O Hf O Hf Hf Hf O O Hf Hf O Hf O O O O O Hf O O O O O Hf Hf Hf O Hf O Hf O O O O O O Hf O O O O O Hf O Hf O Ca O O Po O Po O Po O O O Po O Ca Ca O Ca O O", "tags": "11101110100010000010101010011111000100001110011001001010010111100110010111211111121212222121212112221222111211222212111221212112221111222222112111111111111111111111", "positions_angstrom": [[1.909, 1.464, 10.915], [8.115, 1.076, 9.183], [1.818, 5.693, 9.563], [2.651, 1.291, 7.187], [3.762, 9.951, 13.559], [-0.15, 8.85, 10.942], [3.899, 10.069, 12.002], [8.625, 1.405, 6.078], [6.891, 7.968, 12.941], [2.862, 2.906, 7.118], [1.826, 6.92, 8.47], [10.411, 3.842, 6.028], [6.394, 4.457, 11.084], [6.499, 3.457, 7.351], [7.624, 4.631, 7.395], [4.256, 3.054, 6.196], [7.015, 5.874, 6.571], [8.949, 10.359, 5.655], [5.36, 9.544, 11.429], [7.37, 8.236, 5.529], [10.006, 10.351, 11.383], [3.783, 0.12, 7.225], [2.64, 4.271, 9.959], [3.461, 9.398, 6.194], [6.163, 8.136, 11.534], [7.291, 8.768, 8.736], [8.755, 1.414, 7.721], [0.472, 5.203, 17.787], [9.749, 9.984, 14.144], [7.696, 3.969, 10.323], [9.054, 10.297, 12.681], [5.122, 5.272, 11.73], [2.096, 7.242, 5.324], [6.136, 8.044, 7.846], [7.091, 1.838, 5.592], [3.808, 4.701, 10.934], [9.135, 4.276, 6.941], [0.604, 6.722, 5.812], [6.324, 7.329, 6.382], [3.176, 3.6, 8.576], [1.761, 3.064, 10.628], [0.735, 0.883, 11.867], [7.503, 2.437, 9.817], [7.843, 4.937, 8.959], [9.776, 2.42, 5.446], [7.322, 8.1, 10.227], [1.536, 8.4, 9.0], [1.421, 3.504, 6.611], [3.222, 7.095, 7.647], [9.046, 4.264, 11.185], [3.409, 7.758, 6.169], [8.639, 8.682, 7.776], [5.612, 1.85, 16.015], [4.869, 7.239, 5.66], [2.865, 9.132, 11.085], [10.0, 7.893, 5.547], [8.78, 8.806, 6.128], [1.662, 0.528, 9.592], [7.026, 10.352, 8.983], [2.91, 8.735, 17.634], [9.497, 4.922, 12.712], [5.111, 5.064, 13.287], [0.64, 5.072, 12.87], [5.224, 0.85, 7.0], [3.758, 9.966, 8.686], [0.472, 8.851, 13.963], [5.263, 6.834, 11.196], [0.204, 5.249, 5.191], [0.657, 6.54, 7.429], [2.447, 9.61, 9.598], [5.748, 2.313, 6.479], [9.282, 0.602, 10.146], [0.418, 8.725, 17.759], [5.679, 3.46, 19.688], [7.396, 3.482, 23.368], [8.403, 3.494, 19.526], [7.002, 6.963, 17.936], [4.324, 5.233, 19.194], [4.312, 8.688, 19.174], [3.032, 5.094, 17.426], [3.406, 1.095, 11.491], [2.146, 6.987, 23.362], [9.54, 8.737, 19.233], [9.837, 3.485, 23.311], [0.25, 1.783, 17.672], [7.398, 6.981, 23.363], [2.139, 10.486, 23.366], [9.791, 8.738, 21.354], [8.542, 8.734, 22.941], [8.116, 8.801, 17.736], [5.955, 10.482, 21.841], [0.44, 3.44, 19.683], [8.543, 1.731, 22.943], [0.414, 6.984, 19.682], [7.068, 5.229, 21.551], [6.658, 3.103, 15.86], [8.408, 10.502, 19.516], [3.289, 1.733, 22.941], [4.541, 1.732, 21.356], [7.07, 1.73, 21.555], [1.668, 3.46, 17.992], [4.542, 8.731, 21.354], [3.289, 8.735, 22.938], [3.292, 5.234, 22.942], [9.516, 1.735, 19.264], [5.687, 10.528, 19.62], [7.302, 7.046, 15.804], [0.706, 6.987, 21.835], [6.981, 10.447, 18.053], [5.696, 7.003, 19.639], [5.956, 6.981, 21.84], [7.069, 8.733, 21.553], [4.541, 5.232, 21.358], [9.793, 1.733, 21.355], [0.43, 10.516, 19.673], [9.838, 6.986, 23.308], [1.627, 7.005, 17.964], [5.441, 1.886, 17.673], [3.138, 3.571, 19.477], [1.819, 8.737, 21.547], [1.821, 1.736, 21.549], [3.172, 10.421, 19.497], [5.955, 3.479, 21.841], [6.965, 3.548, 18.081], [0.703, 10.487, 21.836], [1.468, 3.186, 15.779], [4.179, 1.758, 19.308], [9.833, 10.487, 23.31], [0.706, 3.485, 21.838], [2.144, 3.486, 23.367], [8.209, 5.114, 17.577], [1.738, 6.825, 15.882], [5.671, 8.728, 17.643], [5.722, 5.23, 17.724], [4.58, 10.482, 23.308], [8.543, 5.23, 22.938], [4.586, 3.482, 23.315], [4.588, 6.986, 23.314], [7.391, 10.482, 23.374], [1.82, 5.235, 21.551], [3.154, 6.916, 19.339], [9.566, 5.214, 19.225], [9.792, 5.231, 21.352], [1.72, 10.457, 18.043], [4.238, 2.1, 15.206], [9.315, 6.971, 10.281], [8.42, 6.94, 19.382], [8.765, 4.191, 13.924], [2.206, 1.616, 14.74], [2.121, 10.598, 15.966], [0.952, 7.23, 12.674], [2.738, 6.967, 13.504], [3.169, 5.575, 15.236], [6.336, 10.891, 15.915], [9.183, 6.516, 12.394], [8.532, 9.396, 15.028], [6.639, 8.7, 14.926], [4.584, 6.916, 15.502], [2.999, 8.674, 15.257], [6.774, 5.084, 14.789], [8.078, 1.757, 17.686], [9.421, 2.617, 15.764], [2.784, 1.736, 17.853], [-0.147, 0.876, 14.698]]}, "run_times": ["melt and quench of 2 cells with the learned potential PET-MAD, 64 runs (164 atoms): 1,978 to 8,835 s each on 4 vCPUs (AMD EPYC, Intel Xeon).", "r²SCAN relaxation, 127 runs (164 atoms): 495 to 2,556 s each on 16 vCPUs (AMD EPYC, Intel Xeon).", "HSE06 single point, 4 runs (164 atoms): 1,406 to 2,789 s each on 16 vCPUs (Intel Xeon)."]}